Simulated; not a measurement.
{"material": "amorphous SiO₂/largely crystalline HfO₂ with an oxide layer of 75% Al and 25% Pb", "family": "dipole layers between amorphous silica and largely crystalline hafnia", "design": {"dopant": "Pb", "codopant": "Al", "share": 75}, "added_cations_1e14_per_cm2": {"Al": 5.44, "Pb": 1.81}, "method": "Learned potentials made this structure. NEP89 quenched the two films, and PET-MAD relaxed them, and then, with every mass set to 25 u, melted the middle of the stack at 5000 K, held it at 3200 K for 4.5 ps, cooled it to 1400 K in 9 ps and then to 100 K, and relaxed it. r²SCAN at 500 eV (PAW, Γ point, dipole correction) then relaxed it for up to 12 steps, towards 0.12 eV/Å. Atoms tagged 0 stayed where the potentials put them, and those tagged 2 moved as one body. The undoped stacks' and crystalline oxides' values were calculated beforehand in the DFT code, with the same PAW files. A threshold shift is the vacuum step of a blank, which is the same stack with a layer of HfO₂, less this stack's.", "check_against_measurements": "This method missed its check: for six elements, differences between mean shifts were 0.32 V off, where 0.25 was allowed and predicting no change gives 0.44. That supports a large change's direction, and not its size. The other quantities are unchecked. Measured with Al alone, in other stacks: +40 mV for each 10¹⁴/cm² (Suarez-Segovia et al., IEEE Electron Device Letters), and +0.12 V for 0.56 nm of its oxide (Zheng et al., IEEE Transactions on Electron Devices, 2022). No measured shift was compared for Pb.", "limits": "There is no silicon channel, gate metal or fixed charge, and the layer was put at the interface by hand. The potentials have no explicit long-range electrostatics. PET-MAD's energies favour large dipoles more than r²SCAN's do, so it probably exaggerates differences between layers. The slab's free faces can set its gap. The melt's height is fixed by an assumed volume for each oxide, which the added thickness mostly repeats.", "note": "This is one small glass. Its step scatters from glass to glass by 0.6 to 1.2 V, depending on the layer, so only the mean of many is a prediction. A state's shares are as the DFT code divides it among the atoms, and another division would give other shares.", "zero_of_the_shifts": "The blank only adds HfO₂ to HfO₂, which should shift nothing, yet its vacuum step lies 0.26 ± 0.05 V from that of the stack with no layer, for an unknown cause. So the zero of these shifts is unsure by about that much, and those from the blank were mostly more negative than the measured ones. This layer's mean shift is negative from the blank and positive from the stack with no layer, so the calculation doesn't show which way it moves a threshold.", "threshold_shift_of_all_cells_V": {"mean": -0.208, "standard_error": 0.081, "cells": 128, "mean_from_the_stack_with_no_layer": 0.057}, "r2SCAN": {"vacuum_step_hafnia_less_silica_eV": 0.87, "slab_gap_eV": 2.384, "highest_filled_state_shares": {"O": 0.94, "Si": 0.0, "Hf": 0.02, "Al": 0.04, "Pb": 0.0}, "lowest_empty_state_shares": {"O": 0.56, "Si": 0.44, "Hf": 0.0, "Al": 0.0, "Pb": 0.0}, "threshold_shift_V": -2.775, "largest_force_left_eV_per_angstrom": 0.51, "dopants": {"Al": {"effective_coordination_number": 4.03, "oxygen_bond_angstrom": 1.777, "share_of_its_oxygens_on_Si": 0.41, "share_of_its_oxygens_on_Hf": 0.64}, "Pb": {"effective_coordination_number": 3.21, "oxygen_bond_angstrom": 2.304, "share_of_its_oxygens_on_Si": 0.71, "share_of_its_oxygens_on_Hf": 0.29}}, "Si_O_Si_bridges": 41, "oxygens_on_one_Si": 13, "O_O_bonds": 0}, "structure_from_the_learned_potentials": {"cell_angstrom": [10.5, 10.5, 29.0], "elements": "O O O O O Si O Si O O O O Si O Si O Si O Si O O O O Si O Si Si Si O Si O O O Si O Si Si O Si Si O O Si O O Si O Si O O O O O O O Si Si O O O O Si O O O O O O Si O O Si O Hf O O O O Hf Hf O O Hf O O Hf O O Hf O Hf O O O O O Hf O Hf O O O O O O O Hf O O O Hf Hf Hf O O Hf O Hf Hf O O O Hf Hf Hf O O O O O O Hf Hf Hf O O Hf O O O O O O Hf O Al O Al Pb Al O O Al O O O O O O Al Al O Pb", "tags": "0001011101010110011000000001011011100000001011011100110001011111101111011222212112112211212122221211222212212112211212122211112221121112111112121111111111111111111", "positions_angstrom": [[1.98, 3.914, 8.03], [7.871, 2.614, 8.148], [5.545, 5.747, 6.652], [4.247, 7.684, 9.898], [4.013, 0.08, 6.072], [3.308, 2.706, 13.917], [4.743, 4.885, 10.984], [4.053, 5.236, 12.45], [9.98, 6.447, 5.27], [6.197, 0.467, 11.672], [4.756, 4.007, 8.42], [7.495, 2.394, 12.91], [0.583, 4.335, 8.76], [6.522, 8.835, 10.425], [1.027, 9.749, 10.642], [0.914, 9.46, 9.01], [7.845, 2.907, 6.533], [3.202, 3.91, 12.781], [2.635, 1.45, 9.681], [8.814, 4.104, 6.012], [8.344, 1.584, 5.698], [6.611, 7.559, 8.329], [1.002, 4.284, 5.616], [5.262, 9.753, 6.688], [1.362, 9.98, 6.496], [8.335, 0.04, 6.22], [10.143, 5.045, 6.111], [6.154, 9.391, 11.937], [5.351, 8.254, 6.065], [5.934, 6.193, 14.934], [0.407, 9.819, 14.526], [2.798, 0.661, 8.324], [9.207, 6.649, 11.33], [5.726, 1.455, 14.956], [3.441, 3.506, 15.302], [9.176, 7.733, 5.909], [5.084, 4.227, 6.85], [10.095, 8.07, 7.206], [2.203, 3.553, 6.442], [0.196, 9.522, 7.561], [6.27, 3.27, 6.282], [4.989, 9.603, 8.275], [7.04, 1.839, 11.507], [9.394, 0.018, 7.475], [8.383, 1.65, 10.523], [4.861, 3.623, 10.006], [2.123, 1.965, 6.137], [3.562, 7.967, 11.386], [6.468, 0.048, 14.669], [6.091, 2.732, 10.478], [6.756, 10.362, 6.559], [8.835, 9.25, 5.291], [10.145, 9.619, 11.353], [4.643, 8.857, 12.211], [10.26, 2.956, 8.932], [2.582, 0.539, 6.724], [6.294, 7.138, 6.782], [2.232, 8.835, 11.178], [7.734, 7.048, 6.101], [5.044, 5.667, 13.66], [8.552, 4.275, 10.271], [9.643, 5.139, 11.191], [9.681, 4.564, 12.707], [3.196, 6.579, 12.1], [1.631, 0.823, 10.692], [10.331, 5.324, 7.713], [3.525, 2.618, 10.16], [0.561, 4.989, 10.248], [8.727, 2.855, 9.501], [7.47, 5.965, 14.61], [3.7, 4.014, 6.034], [5.531, 8.401, 9.239], [4.846, 0.9, 16.251], [1.773, 7.352, 22.202], [5.27, 0.669, 23.73], [0.022, 0.983, 21.903], [5.269, 3.476, 23.668], [8.771, 1.264, 15.948], [8.774, 2.102, 22.197], [5.298, 0.977, 18.338], [10.128, 7.645, 17.868], [1.77, 0.67, 23.725], [3.672, 3.745, 19.563], [2.131, 1.632, 13.704], [5.274, 8.73, 23.676], [5.274, 7.353, 22.206], [3.283, 5.355, 18.631], [10.434, 10.211, 17.778], [3.524, 10.018, 23.301], [1.762, 7.722, 20.038], [0.024, 10.02, 23.299], [10.123, 6.793, 14.595], [3.522, 0.984, 21.91], [8.773, 5.917, 23.727], [5.268, 5.916, 23.729], [7.027, 8.761, 21.724], [1.342, 1.109, 18.113], [0.022, 6.236, 21.907], [8.468, 10.302, 17.23], [5.263, 10.052, 19.837], [1.771, 5.916, 23.723], [3.522, 6.236, 21.907], [1.769, 3.477, 23.662], [7.022, 6.237, 21.914], [4.732, 1.875, 13.737], [3.516, 3.506, 21.712], [0.02, 4.766, 23.292], [5.291, 2.23, 20.071], [0.022, 8.757, 21.721], [7.837, 4.45, 18.068], [7.048, 3.323, 19.597], [3.518, 4.766, 23.293], [5.271, 2.102, 22.2], [1.61, 10.198, 19.673], [1.758, 2.67, 19.796], [7.024, 10.019, 23.305], [5.564, 4.772, 19.643], [1.771, 2.101, 22.194], [6.85, 8.759, 19.56], [1.776, 8.728, 23.671], [8.771, 3.478, 23.666], [0.017, 3.507, 21.709], [8.93, 6.267, 18.548], [4.452, 9.348, 16.311], [0.029, 8.844, 19.463], [6.445, 9.772, 17.591], [7.02, 3.51, 21.714], [7.023, 0.987, 21.916], [8.774, 8.729, 23.679], [9.314, 3.987, 15.285], [8.526, 9.839, 19.278], [7.021, 4.767, 23.298], [5.037, 6.318, 18.388], [3.349, 8.997, 19.583], [8.784, 7.47, 20.139], [8.777, 0.67, 23.727], [8.701, 3.009, 16.865], [4.42, 2.926, 17.857], [5.095, 7.51, 20.082], [6.973, 7.139, 18.274], [10.314, 2.577, 18.04], [3.531, 8.76, 21.72], [8.847, 2.601, 20.172], [8.774, 7.356, 22.207], [7.239, 8.731, 12.894], [10.092, 8.421, 14.985], [3.478, 10.477, 18.05], [10.462, 3.383, 19.753], [9.614, 2.159, 13.67], [9.136, 5.433, 14.24], [10.177, 5.031, 19.328], [5.746, 7.853, 15.236], [4.826, 3.678, 16.288], [7.227, 1.818, 18.134], [3.1, 9.542, 15.037], [1.725, 1.198, 16.286], [5.333, 5.446, 16.322], [6.306, 2.845, 15.639], [8.504, 8.911, 15.666], [7.094, 8.924, 14.609], [1.829, 0.258, 14.823], [3.971, 8.002, 17.777], [8.908, 8.278, 10.039]]}, "structure_after_r2SCAN": {"cell_angstrom": [10.5, 10.5, 29.0], "elements": "O O O O O Si O Si O O O O Si O Si O Si O Si O O O O Si O Si Si Si O Si O O O Si O Si Si O Si Si O O Si O O Si O Si O O O O O O O Si Si O O O O Si O O O O O O Si O O Si O Hf O O O O Hf Hf O O Hf O O Hf O O Hf O Hf O O O O O Hf O Hf O O O O O O O Hf O O O Hf Hf Hf O O Hf O Hf Hf O O O Hf Hf Hf O O O O O O Hf Hf Hf O O Hf O O O O O O Hf O Al O Al Pb Al O O Al O O O O O O Al Al O Pb", "tags": "0001011101010110011000000001011011100000001011011100110001011111101111011222212112112211212122221211222212212112211212122211112221121112111112121111111111111111111", "positions_angstrom": [[1.98, 3.914, 8.03], [7.871, 2.614, 8.148], [5.545, 5.747, 6.652], [4.168, 7.722, 9.862], [4.013, 0.08, 6.072], [3.24, 2.786, 13.714], [4.656, 5.011, 10.879], [3.932, 5.341, 12.334], [9.98, 6.447, 5.27], [6.087, 0.48, 11.457], [4.756, 4.007, 8.42], [7.307, 2.15, 13.059], [0.583, 4.335, 8.76], [6.445, 8.778, 10.428], [1.019, 9.853, 10.638], [0.914, 9.46, 9.01], [7.845, 2.907, 6.533], [3.078, 4.009, 12.593], [2.642, 1.483, 9.664], [8.814, 4.104, 6.012], [8.344, 1.584, 5.698], [6.611, 7.559, 8.329], [1.002, 4.284, 5.616], [5.262, 9.753, 6.688], [1.362, 9.98, 6.496], [8.335, 0.04, 6.22], [10.143, 5.045, 6.111], [6.122, 9.433, 11.904], [5.351, 8.254, 6.065], [5.93, 6.355, 14.693], [0.516, 9.74, 14.811], [2.798, 0.661, 8.324], [9.24, 6.841, 10.875], [5.843, 1.702, 14.59], [3.414, 3.64, 15.056], [9.176, 7.733, 5.909], [5.084, 4.227, 6.85], [10.095, 8.07, 7.206], [2.203, 3.553, 6.442], [0.196, 9.522, 7.561], [6.27, 3.27, 6.282], [4.989, 9.603, 8.275], [6.952, 1.852, 11.526], [9.394, 0.018, 7.475], [8.353, 1.775, 10.606], [4.844, 3.684, 10.013], [2.123, 1.965, 6.137], [3.521, 8.047, 11.36], [6.291, 0.069, 14.488], [6.111, 2.887, 10.557], [6.756, 10.362, 6.559], [8.835, 9.25, 5.291], [10.171, 9.749, 11.403], [4.651, 8.836, 12.219], [10.26, 2.956, 8.932], [2.582, 0.539, 6.724], [6.294, 7.138, 6.782], [2.291, 9.043, 11.156], [7.734, 7.048, 6.101], [4.98, 5.81, 13.47], [8.553, 4.381, 10.159], [9.635, 5.329, 11.015], [9.627, 4.884, 12.551], [3.045, 6.67, 12.014], [1.531, 0.952, 10.607], [10.331, 5.324, 7.713], [3.584, 2.598, 10.148], [0.599, 5.021, 10.213], [8.719, 2.913, 9.504], [7.437, 6.06, 14.315], [3.7, 4.014, 6.034], [5.49, 8.372, 9.223], [4.947, 1.252, 15.97], [1.792, 7.683, 21.874], [5.289, 1.0, 23.402], [0.041, 1.313, 21.576], [5.288, 3.807, 23.34], [8.764, 1.564, 15.637], [8.792, 2.432, 21.869], [5.294, 1.283, 18.073], [10.221, 8.048, 17.403], [1.789, 1.0, 23.397], [3.69, 4.095, 19.258], [2.07, 1.696, 13.496], [5.293, 9.06, 23.348], [5.293, 7.684, 21.879], [3.286, 5.697, 18.329], [10.423, 10.6, 17.606], [3.542, 10.348, 22.974], [1.777, 8.053, 19.686], [0.043, 10.35, 22.972], [9.971, 6.933, 14.837], [3.541, 1.314, 21.582], [8.792, 6.247, 23.399], [5.287, 6.246, 23.402], [7.046, 9.092, 21.397], [1.405, 1.44, 17.868], [0.041, 6.566, 21.58], [8.439, 10.731, 17.083], [5.276, 10.361, 19.576], [1.79, 6.246, 23.395], [3.541, 6.567, 21.579], [1.788, 3.807, 23.335], [7.041, 6.568, 21.587], [4.696, 2.028, 13.447], [3.535, 3.836, 21.385], [0.039, 5.096, 22.964], [5.326, 2.554, 19.763], [0.041, 9.087, 21.394], [7.874, 4.784, 17.763], [7.054, 3.66, 19.292], [3.538, 5.097, 22.966], [5.29, 2.432, 21.873], [1.667, 10.537, 19.424], [1.769, 3.015, 19.486], [7.043, 10.35, 22.978], [5.574, 5.099, 19.328], [1.79, 2.432, 21.866], [6.85, 9.042, 19.256], [1.795, 9.058, 23.343], [8.79, 3.808, 23.338], [0.036, 3.838, 21.381], [8.998, 6.597, 18.144], [4.638, 9.681, 15.946], [0.096, 9.206, 19.199], [6.464, 10.087, 17.376], [7.04, 3.841, 21.387], [7.042, 1.317, 21.588], [8.793, 9.059, 23.351], [9.409, 4.148, 15.01], [8.532, 10.136, 19.073], [7.04, 5.097, 22.971], [5.05, 6.625, 18.048], [3.408, 9.315, 19.254], [8.877, 7.743, 19.765], [8.796, 1.001, 23.399], [8.722, 3.31, 16.615], [4.43, 3.223, 17.587], [5.112, 7.815, 19.755], [7.013, 7.414, 17.965], [10.34, 2.896, 17.736], [3.55, 9.09, 21.392], [8.868, 2.964, 19.839], [8.793, 7.686, 21.879], [7.355, 8.895, 12.756], [10.173, 8.465, 15.576], [3.511, 10.82, 17.768], [10.484, 3.734, 19.437], [9.655, 2.284, 13.582], [9.143, 5.65, 14.114], [10.236, 5.374, 18.931], [5.835, 8.003, 14.999], [4.832, 3.856, 15.986], [7.279, 2.112, 17.834], [3.25, 9.814, 14.722], [1.76, 1.458, 16.041], [5.329, 5.628, 16.07], [6.341, 3.128, 15.294], [8.488, 9.205, 15.68], [7.234, 9.065, 14.484], [1.832, 0.344, 14.704], [4.079, 8.347, 17.443], [8.789, 8.692, 10.028]]}, "run_times": ["melt and quench of 2 cells with the learned potential PET-MAD, 64 runs (163 atoms): 2,264 to 5,360 s each on 4 vCPUs (AMD EPYC, Intel Xeon).", "r²SCAN relaxation, 128 runs (163 atoms): 98 to 851 s each on 16 vCPUs (AMD EPYC, Intel Xeon).", "HSE06 single point, 4 runs (163 atoms): 408 to 839 s each on 16 vCPUs (AMD EPYC, Intel Xeon)."]}